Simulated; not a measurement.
{"formula": "TaFe0.75Ru0.25P", "space_group": "Pnma", "property": "random alloy", "of": {"alloy": "TaFe1-xRuxP", "x": 0.25}, "method": {"name": "r²SCAN on a special quasirandom cell of 60 atoms, at 0 K and without the entropy of mixing", "program": "The DFT code, and icet 4.0 for the arrangement", "known_error": "We have no test on such alloys, and in our tests on eight alloys of two metals, the mixing energy missed the measured or fitted one by 17 meV per atom on average, and by 48 in Cu–Au."}, "notes": ["Neither end member was found to have moments, and the cell was calculated without spin.", "r²SCAN puts the magnetic metals Cr, Fe and Co too low in energy beside many of their compounds, so one that has been made can seem unstable, most of all where that element is among its competing phases. In our tests, the formation energies of CoSb, Co₂P, Zr₂Co, HfCo₂, FeGe, FeSi and Cr₃Si lay about 0.1 to 0.2 eV per atom above measured ones, but those of Pt's alloys with Cr or Fe (CrPt₃, FePt, FePt₃ and Fe₃Pt) lay about as far below."], "structure": {"cell": {"a": 6.141, "b": 3.605, "c": 6.96}, "sites": [["Ta", "4c", 0.0222, 0.25, 0.1752], [{"Fe": 0.75, "Ru": 0.25}, "4c", 0.1421, 0.25, 0.5635], ["P", "4c", 0.2754, 0.25, 0.8793]], "relaxed_in": "r²SCAN", "starting_structure": "one between the relaxed TaFeP and TaRuP, both begun in the structure of TaFeP, which is a calculated one from the Materials Project"}, "values": {"mixing_energy_meV_per_atom": 14.7, "interaction_parameter_eV_per_shared_site": 0.235, "formation_energy_eV_per_atom": -0.746, "density_g_per_cm3": 12.03, "volume_Å3_per_atom": 12.84, "volume_above_vegards_law_percent": 0.3}, "ground_state": {"method": "r²SCAN", "program": "dft", "energy_above_hull_meV_per_atom": 15}, "notes_on_the_results": {"notes": ["The mixing energy takes the end members on the cell's own k-points, and would be 14.7 meV per atom with them on their usual meshes. In our tests on small cells of metals, the k-points left errors of up to 4 meV per atom in the mixing energy.", "The structure is the supercell's average, in TaFeP's symmetry, and the atoms lie up to 0.10 Å from its sites. A learned potential took the relaxation's first steps, and DFT finished it.", "The formation energy is relative to bcc Ta, ferromagnetic bcc Fe, hcp Ru and black P (measured enthalpies usually start from red P or else from white P, which lies higher)."]}, "run_times": {"this_property": ["r²SCAN single point, 13 runs (12 atoms): from 8 s (240 k-points, light settings) to 41 s (224 k-points, spin-polarised, light settings) on 4 vCPUs (AMD EPYC), summing to 4.3 min.", "r²SCAN single point, 8 runs (spin-polarised, light settings): from 9 s (12 atoms, 200 k-points) to 21 s (24 atoms, 120 k-points) on 16 vCPUs (AMD EPYC), summing to 2.2 min.", "r²SCAN relaxation, 7 runs (12 atoms): from 11 s (270 k-points, 6 steps) to 39 s (224 k-points, spin-polarised, 9 steps) on 16 vCPUs (AMD EPYC), summing to 3.5 min.", "r²SCAN single point with band energies, 2 runs (12 atoms, 320 k-points): 11 s (bands at 256 k-points) and 19 s (bands at 815 k-points) on 16 vCPUs (AMD EPYC).", "r²SCAN single point with band energies, 2 runs (12 atoms, 320 k-points): 13 s (bands at 15 k-points) and 18 s (bands at 22 k-points) on 4 vCPUs (AMD EPYC).", "r²SCAN single point with density of states (12 atoms, 128 k-points, 1,024-point k-mesh for the density of states): 8 s on 16 vCPUs (AMD EPYC).", "r²SCAN+SOC single point with density of states (12 atoms, 128 k-points, 1,024-point k-mesh for the density of states): 27 s on 16 vCPUs (AMD EPYC).", "r²SCAN+SOC single point with band energies (12 atoms, 128 k-points, bands at 16 k-points): 12 s on 16 vCPUs (AMD EPYC).", "The learned potential PET-MAD, first guess at the structure, which DFT may not use (12 atoms): 10 s on 4 vCPUs (AMD EPYC).", "r²SCAN single point, 5 runs (12 atoms): from 7 s (200 k-points, light settings) to 24 s (540 k-points) on 4 vCPUs (AMD EPYC), summing to 68 s.", "r²SCAN single point, 3 runs: from 19 s (12 atoms, 750 k-points) to 2.7 min (60 atoms, 150 k-points) on 16 vCPUs (AMD EPYC), summing to 3.4 min.", "r²SCAN relaxation, 2 runs: 11 s (12 atoms, 224 k-points, 7 steps) and 91 s (60 atoms, 60 k-points, 4 steps) on 16 vCPUs (AMD EPYC).", "r²SCAN single point with band energies, 3 runs (12 atoms, 270 k-points): from 7 s (bands at 61 k-points) to 23 s (bands at 743 k-points) on 16 vCPUs (AMD EPYC), summing to 41 s.", "r²SCAN single point with band energies (12 atoms, 270 k-points, bands at 32 k-points): 14 s on 4 vCPUs (AMD EPYC).", "The learned potential PET-MAD, relaxations of the shaken end members, with the choice of their supercell, 2 runs: 31 s (60 atoms) and 49 s (120 atoms) on 4 vCPUs (AMD EPYC).", "HSE06 single point with band energies, 2 runs (12 atoms, 108 k-points, bands at 5 k-points): 25 to 30 s each on 16 vCPUs (AMD EPYC).", "icet and the learned potential PET-MAD, search for a special quasirandom structure, and its relaxation to start DFT from (60 atoms): 33 s on 4 vCPUs (AMD EPYC).", "Together these used 4.2 vCPU-hours.", "Of these, the runs added for a random alloy's supercell (methods run: r²SCAN, a learned potential, HSE06) used 4.0 vCPU-hours.", "A calculation may also rest on runs that weren't added for it.", "Its runs, timed or not, include those on its pure end members."]}}